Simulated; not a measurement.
{"material": "amorphous B₀.₇Si₀.₃O₁.₆₅ on GaN", "family": "amorphous insulators on GaN and silicon carbide", "design": {"channel": "GaN", "host": "B", "guest": "Si", "share": 0.3, "nitrogen": 0}, "what": "one cell of amorphous B₀.₇Si₀.₃O₁.₆₅", "formula": "B32O76Si14", "method": "Quenched from the melt with the learned potential PET-MAD, which also gave the vibrations, and relaxed with its cell in r²SCAN (our DFT code). The gap with vibrations is from one snapshot, so its difference from the gap at rest is noisy. A gap is at Γ. It passes over one filled level for every 20 anions, and up to as many empty ones that are spread over fewer than ten atoms. The optical permittivity is from r²SCAN in VASP.", "check_against_measurements": {"summary": "Barriers for holes were compared with 18 photoemission values from three groups, mostly of simple oxides on GaN. A change of insulator within one group's values was 0.63 eV off, against 1.03 eV for predicting no change, but among the metal oxides alone it was hardly better than predicting no change. Barriers for electrons failed the same check (1.6 eV off, no better than no change), and oxynitrides, the interface's own dipole and the other properties are unchecked.", "properties": {"barrier for holes": {"bar": "missed, with an error in a change of 0.63 eV, where 0.5 was allowed and predicting no change gives 1.03", "least_change_taken_as_resolved": "0.65 eV"}}, "failed": {"barrier for electrons": "an error in a change of 1.63 eV, against a bar of 0.50 and 1.60 for predicting no change"}}, "known_limit": "Against 12 measured cases on GaN and SiC, ten of this method's conduction edges were within about 0.8 eV, as often high as low. MgO's was about 3 eV too low, and that of an oxide of Al and Ti 1.5 eV too high. So a change in the barrier for electrons between insulators was no better than predicting none.", "caveats": ["By our own rule, a cell is partly crystallised if its cations' strongest Bragg peak is over half a perfect crystal's. Glassy ones have 0.15 to 0.4 of it, and some lie between.", "The hybrid's gaps of these glasses can miss those of real films by about 2 eV either way. Silica's is 9.9 eV against a measured 8.9 (Afanas'ev and Stesmans, 2000), and MgO's barriers on GaN are 2.3 eV for holes and 0.1 for electrons, against a measured 1.2 and 2.8 (Supardan and colleagues, 2019)."], "quench_ps": 13.8, "partly_crystallised": false, "density_g_cm3": 1.892, "optical_permittivity_zz": 2.068, "gap_ev": {"r2scan": 6.3, "hse06": 7.41, "dielectric_dependent_pbe0": 10.59, "dielectric_dependent_pbe0_with_vibrations": 10.271}, "cations": {"B": {"anions_around": 3.0, "median_bond_angstrom": 1.366}, "Si": {"anions_around": 4.0, "median_bond_angstrom": 1.618}}, "largest_force_left_ev_angstrom": 0.068, "structure_from_learned_potential": {"lattice_angstrom": [[12.027, 0.0, 0.0], [0.0, 12.027, 0.0], [0.0, 0.0, 12.027]], "sites_fractional": [["O", 0.9444, 0.2887, 0.633], ["O", 0.5253, 0.3612, 0.496], ["O", 0.2175, 0.3234, 0.6806], ["O", 0.1598, 0.7983, 0.8564], ["O", 0.9355, 0.4284, 0.8028], ["O", 0.5115, 0.6538, 0.2643], ["O", 0.6877, 0.566, 0.2841], ["Si", 0.1665, 0.8048, 0.202], ["O", 0.5727, 0.8826, 0.9144], ["O", 0.866, 0.152, 0.987], ["O", 0.0362, 0.8281, 0.2242], ["O", 0.7038, 0.9095, 0.7657], ["O", 0.6045, 0.5516, 0.8222], ["O", 0.3216, 0.1651, 0.6501], ["B", 0.2931, 0.9196, 0.5625], ["O", 0.1634, 0.7086, 0.4785], ["B", 0.6656, 0.0565, 0.1651], ["B", 0.2724, 0.4302, 0.4425], ["O", 0.1903, 0.7966, 0.0718], ["Si", 0.9606, 0.4173, 0.6696], ["O", 0.0777, 0.2023, 0.5166], ["Si", 0.5455, 0.7826, 0.2353], ["Si", 0.2445, 0.4952, 0.9356], ["B", 0.7694, 0.5528, 0.3578], ["B", 0.7756, 0.2216, 0.9814], ["O", 0.8862, 0.4986, 0.5943], ["B", 0.6464, 0.3167, 0.8478], ["O", 0.9608, 0.3973, 0.9967], ["O", 0.1125, 0.1807, 0.3058], ["B", 0.0058, 0.1976, 0.6036], ["B", 0.9295, 0.6925, 0.9288], ["B", 0.0773, 0.0718, 0.3128], ["O", 0.3604, 0.9749, 0.6347], ["O", 0.1488, 0.4559, 0.0222], ["Si", 0.9941, 0.4688, 0.3003], ["Si", 0.422, 0.3162, 0.9013], ["B", 0.1393, 0.0686, 0.8896], ["O", 0.6999, 0.3514, 0.3684], ["O", 0.9888, 0.0969, 0.6544], ["O", 0.0114, 0.9171, 0.731], ["Si", 0.1172, 0.2684, 0.4071], ["O", 0.7835, 0.5958, 0.4572], ["B", 0.7799, 0.9249, 0.0441], ["O", 0.7518, 0.8085, 0.5878], ["Si", 0.6122, 0.4849, 0.709], ["O", 0.4914, 0.4831, 0.6478], ["B", 0.1536, 0.7586, 0.5798], ["O", 0.383, 0.2002, 0.9582], ["O", 0.8446, 0.8828, 0.3159], ["O", 0.5551, 0.3277, 0.9144], ["B", 0.3118, 0.2649, 0.7023], ["B", 0.3533, 0.067, 0.6997], ["O", 0.6693, 0.9439, 0.3791], ["B", 0.5299, 0.128, 0.2976], ["B", 0.044, 0.439, 0.0616], ["O", 0.3628, 0.8209, 0.9429], ["O", 0.6807, 0.7955, 0.2483], ["O", 0.951, 0.7344, 0.8309], ["O", 0.2433, 0.8989, 0.2625], ["B", 0.2264, 0.9423, 0.3667], ["O", 0.4974, 0.8116, 0.1153], ["O", 0.7512, 0.1146, 0.2203], ["B", 0.7325, 0.8709, 0.3174], ["B", 0.7929, 0.3614, 0.3074], ["O", 0.6531, 0.3608, 0.7434], ["O", 0.2024, 0.4769, 0.8087], ["O", 0.3926, 0.306, 0.7699], ["O", 0.2239, 0.5143, 0.3853], ["B", 0.7751, 0.2144, 0.1781], ["B", 0.6802, 0.8492, 0.8717], ["O", 0.3522, 0.4572, 0.518], ["O", 0.5197, 0.2413, 0.3063], ["O", 0.5253, 0.6727, 0.9496], ["O", 0.2179, 0.8476, 0.6097], ["O", 0.0872, 0.4597, 0.6509], ["Si", 0.4917, 0.8008, 0.9798], ["O", 0.851, 0.4659, 0.3191], ["O", 0.878, 0.9222, 0.1026], ["B", 0.9619, 0.3598, 0.8888], ["O", 0.6873, 0.9815, 0.0869], ["Si", 0.2447, 0.7595, 0.9549], ["O", 0.8391, 0.2892, 0.2381], ["O", 0.4937, 0.8677, 0.3272], ["Si", 0.0563, 0.796, 0.7704], ["O", 0.2349, 0.0775, 0.9477], ["O", 0.1398, 0.0588, 0.7762], ["O", 0.7724, 0.8716, 0.948], ["Si", 0.9354, 0.9167, 0.2224], ["O", 0.0258, 0.5871, 0.352], ["B", 0.572, 0.5627, 0.2851], ["O", 0.5216, 0.4621, 0.3033], ["O", 0.3556, 0.4207, 0.9551], ["B", 0.3351, 0.1122, 0.9043], ["O", 0.264, 0.626, 0.9521], ["B", 0.0459, 0.0238, 0.7184], ["O", 0.5594, 0.0808, 0.1966], ["O", 0.0391, 0.0746, 0.9452], ["O", 0.9922, 0.2511, 0.8698], ["O", 0.1975, 0.6879, 0.2621], ["O", 0.512, 0.0588, 0.3847], ["O", 0.0297, 0.3675, 0.3787], ["O", 0.6948, 0.5398, 0.619], ["O", 0.7287, 0.2515, 0.0803], ["B", 0.6069, 0.6547, 0.8717], ["B", 0.9656, 0.1591, 0.9335], ["B", 0.4564, 0.4328, 0.5538], ["B", 0.1734, 0.4218, 0.7154], ["O", 0.0237, 0.453, 0.1734], ["B", 0.7294, 0.8559, 0.6758], ["O", 0.2394, 0.3226, 0.4259], ["O", 0.3792, 0.0658, 0.8105], ["Si", 0.1542, 0.6278, 0.3728], ["O", 0.1322, 0.003, 0.3866], ["O", 0.9222, 0.6444, 0.0181], ["O", 0.9904, 0.0385, 0.2503], ["Si", 0.563, 0.3507, 0.3682], ["B", 0.5564, 0.9531, 0.3669], ["O", 0.7386, 0.259, 0.8823], ["O", 0.0806, 0.7228, 0.6586], ["B", 0.7898, 0.5459, 0.5618], ["O", 0.6841, 0.7295, 0.8433], ["O", 0.3016, 0.9285, 0.4501]]}, "structure_after_r2scan": {"lattice_angstrom": [[11.864, 0.727, -0.032], [0.727, 12.09, -0.042], [-0.032, -0.042, 12.005]], "sites_fractional": [["O", 0.9311, 0.2882, 0.6496], ["O", 0.514, 0.3836, 0.4944], ["O", 0.1977, 0.295, 0.699], ["O", 0.18, 0.7788, 0.8514], ["O", 0.922, 0.4345, 0.8143], ["O", 0.4963, 0.7159, 0.293], ["O", 0.6707, 0.5993, 0.2957], ["Si", 0.1689, 0.7761, 0.1943], ["O", 0.5729, 0.8728, 0.9127], ["O", 0.8862, 0.1668, 0.9882], ["O", 0.0364, 0.8219, 0.2089], ["O", 0.7099, 0.8403, 0.7676], ["O", 0.5644, 0.5615, 0.8212], ["O", 0.3143, 0.1377, 0.6407], ["B", 0.3004, 0.8868, 0.5501], ["O", 0.1737, 0.6912, 0.476], ["B", 0.6561, 0.1065, 0.153], ["B", 0.2559, 0.4004, 0.4577], ["O", 0.2042, 0.7619, 0.0664], ["Si", 0.9364, 0.4191, 0.6782], ["O", 0.0581, 0.191, 0.5197], ["Si", 0.538, 0.8278, 0.2411], ["Si", 0.2416, 0.4705, 0.9363], ["B", 0.7543, 0.5812, 0.3725], ["B", 0.789, 0.2371, 0.9676], ["O", 0.8493, 0.4975, 0.6077], ["B", 0.6562, 0.3186, 0.8247], ["O", 0.9655, 0.4141, 0.0061], ["O", 0.1021, 0.1725, 0.3097], ["B", 0.9956, 0.1946, 0.615], ["B", 0.962, 0.6917, 0.937], ["B", 0.0805, 0.0639, 0.3088], ["O", 0.3677, 0.9468, 0.611], ["O", 0.1543, 0.4582, 0.0375], ["Si", 0.9842, 0.4739, 0.3113], ["Si", 0.4323, 0.2834, 0.8785], ["B", 0.1646, 0.0601, 0.8845], ["O", 0.6867, 0.3831, 0.362], ["O", 0.9906, 0.0957, 0.6698], ["O", 0.0191, 0.9123, 0.738], ["Si", 0.1012, 0.2558, 0.4151], ["O", 0.7671, 0.6241, 0.4691], ["B", 0.7739, 0.9583, 0.0388], ["O", 0.7859, 0.692, 0.6508], ["Si", 0.5889, 0.4989, 0.7013], ["O", 0.4607, 0.4834, 0.6595], ["B", 0.1639, 0.7432, 0.5767], ["O", 0.4291, 0.16, 0.9295], ["O", 0.8435, 0.9011, 0.308], ["O", 0.5597, 0.3134, 0.8839], ["B", 0.3028, 0.2373, 0.6961], ["B", 0.3587, 0.0362, 0.6813], ["O", 0.6649, 0.9895, 0.3658], ["B", 0.5164, 0.1926, 0.2814], ["B", 0.0469, 0.4481, 0.0739], ["O", 0.3826, 0.7787, 0.9398], ["O", 0.6758, 0.8268, 0.2518], ["O", 0.9698, 0.7332, 0.8379], ["O", 0.2478, 0.8613, 0.2513], ["B", 0.2353, 0.9098, 0.3545], ["O", 0.4985, 0.8338, 0.1136], ["O", 0.7411, 0.1565, 0.2077], ["B", 0.7288, 0.9036, 0.3102], ["B", 0.78, 0.3925, 0.3027], ["O", 0.6599, 0.3783, 0.7302], ["O", 0.1786, 0.4586, 0.8174], ["O", 0.3929, 0.2755, 0.7491], ["O", 0.2251, 0.4863, 0.3868], ["B", 0.7681, 0.2513, 0.1631], ["B", 0.6809, 0.8751, 0.8736], ["O", 0.3211, 0.4183, 0.5486], ["O", 0.5018, 0.306, 0.2878], ["O", 0.5857, 0.6688, 0.9814], ["O", 0.2251, 0.8288, 0.6049], ["O", 0.0664, 0.446, 0.6564], ["Si", 0.5089, 0.7888, 0.9871], ["O", 0.839, 0.4875, 0.3258], ["O", 0.8726, 0.9393, 0.0964], ["B", 0.9669, 0.372, 0.8999], ["O", 0.6794, 0.0248, 0.0767], ["Si", 0.2642, 0.7265, 0.9496], ["O", 0.8256, 0.324, 0.2234], ["O", 0.4849, 0.9393, 0.3082], ["Si", 0.0705, 0.7872, 0.7706], ["O", 0.2652, 0.0722, 0.9345], ["O", 0.1568, 0.0339, 0.7746], ["O", 0.7667, 0.9082, 0.9378], ["Si", 0.9362, 0.9237, 0.2151], ["O", 0.0212, 0.5851, 0.3666], ["B", 0.5545, 0.6139, 0.3068], ["O", 0.5001, 0.5228, 0.3265], ["O", 0.3489, 0.3752, 0.9466], ["B", 0.3665, 0.0837, 0.8834], ["O", 0.2835, 0.5924, 0.9405], ["B", 0.0546, 0.0144, 0.7253], ["O", 0.5472, 0.1406, 0.1808], ["O", 0.0667, 0.0779, 0.9464], ["O", 0.0145, 0.2626, 0.8847], ["O", 0.1911, 0.6588, 0.2593], ["O", 0.5045, 0.1247, 0.3693], ["O", 0.0142, 0.3654, 0.3857], ["O", 0.6511, 0.5642, 0.6111], ["O", 0.7307, 0.2818, 0.058], ["B", 0.627, 0.6285, 0.8797], ["B", 0.9895, 0.1696, 0.9393], ["B", 0.4321, 0.4291, 0.5673], ["B", 0.1523, 0.4016, 0.7247], ["O", 0.0233, 0.4594, 0.1858], ["B", 0.7416, 0.7291, 0.7475], ["O", 0.2232, 0.2979, 0.4401], ["O", 0.3986, 0.0263, 0.7883], ["Si", 0.154, 0.608, 0.3748], ["O", 0.147, 0.9903, 0.3753], ["O", 0.9614, 0.6517, 0.03], ["O", 0.9931, 0.0357, 0.2457], ["Si", 0.5486, 0.3983, 0.3676], ["B", 0.5498, 0.015, 0.3505], ["O", 0.7564, 0.262, 0.8622], ["O", 0.0932, 0.7135, 0.6574], ["B", 0.7655, 0.5932, 0.5904], ["O", 0.7251, 0.6589, 0.8376], ["O", 0.3097, 0.8779, 0.4373]]}, "run_times": ["r²SCAN and HSE06 on the channel's crystal in our DFT code (4 atoms): 11 s on 16 vCPUs (Intel Xeon).", "melt, quench and vibrations of the glass with PET-MAD, 6 runs (122 atoms): 3,796 to 4,009 s each on 4 vCPUs (AMD EPYC).", "r²SCAN relaxation of the glass in our DFT code, 6 runs (122 atoms): 417 to 1,192 s each on 16 vCPUs (AMD EPYC, Intel Xeon).", "levels of the glass in our DFT code, once with HSE06 and twice with dielectric-dependent PBE0, 6 runs (122 atoms): 204 to 392 s each on 16 vCPUs (AMD EPYC).", "melt and quench of the insulator on the channel with PET-MAD, 10 runs (307 atoms): 1,532 to 2,630 s each on 16 vCPUs (AMD EPYC).", "r²SCAN relaxation of the stack in our DFT code, 10 runs (397 atoms): 406 to 893 s each on 16 vCPUs (AMD EPYC, Intel Xeon)."]}